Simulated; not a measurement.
{"formula": "Co5AlO8", "space_group": "R-3m", "property": "lattice thermal conductivity", "of": {"temperature_K": 600}, "method": {"name": "the phonons' Boltzmann equation with three-phonon, four-phonon and isotope scattering but none by spins, and wave-like tunnelling between branches, on forces from r²SCAN+U", "program": "The DFT code, phono3py 4.13 and FourPhonon 1.3, with our own scripts for the force constants", "known_error": "In our test of r²SCAN near 300 K on 44 crystals that are bonded in three dimensions, it lay typically 13% above single crystals' measured values and 50% above polycrystals', and one in ten was off by a factor of 2. None of those was a metal or a magnet, or held hydrogen."}, "notes": ["The conductivity is a mean over directions, for the perfect lattice as it is at 0 K, whether or not that survives to this temperature.", "The force constants were fitted to the forces in 46 randomly displaced supercells, with Born charges found by perturbation theory with PBEsol+U, on the crystal as relaxed in that, with a U of 3.32 eV on Co.", "The forces are those of the antiferromagnetic state that was calculated, at 0 K. Heat that the spins carry is left out, and so is their scattering of phonons. That scattering would lower the lattice's part, above all where the spins are disordered. In our test at 300 K, MnF₂, MnO and MnTe, and NiO and Fe₂O₃ with a U, came out at 0.7 to 1.4 times their measured conductivities, but Cr₂O₃ at 3.4 times.", "The strongest bonds set the cubic forces' share, which says little of a loosely held atom.", "The carriers' medians are weighted by the heat that each mode carries, and that of the free path needn't be the product of the other two. These medians follow whichever modes still carry the heat, so more scattering can raise them.", "Branches are counted from the lowest at each wavevector.", "The phonons' mesh has 729 wavevectors, and a listed mode's share of the heat is that of all its equivalent wavevectors together. The modes nearest Γ also stand for the longer waves that the mesh misses, so their shares, and those of the lowest frequencies, depend on the mesh.", "Tunnelling between branches is in the conductivity, and is left out of the shares of the heat and of the medians.", "The crystal is taken as perfectly ordered, and any mixing of its elements on one kind of site, as in a solid solution, would usually lower the conductivity, and greatly if their masses differ widely.", "An element's sites are numbered in the order in which the structure lists them.", "The heat capacity and the diffusivity too are the vibrations' alone.", "Wavevectors q are in the reciprocal axes of the conventional cell.", "The remaining notes are on the crystal's structure and ground state.", "In our tests on oxides, the gap in r²SCAN with a U missed measured ones by 0.5 eV on average, and was about as often too wide as too narrow.", "r²SCAN+U can choose the wrong magnetic order, or give one to a crystal that really has none."], "structure": {"cell": {"a": 5.738, "c": 13.932}, "sites": [["Co", "6c", 0, 0, 0.3763], ["Co", "9d", 0.5, 0, 0.5], ["Al", "3a", 0, 0, 0], ["O", "6c", 0, 0, 0.2363], ["O", "18h", 0.1473, 0.8527, 0.0868]], "relaxed_in": "r²SCAN+U (U = 2.3 eV on Co)", "starting_structure": "a guess, made by putting other elements into another crystal's structure, and relaxing or resizing it with learned potentials"}, "values": {"conductivity_W_per_m_K": 22, "conductivity_by_axis_W_per_m_K": {"a": 22, "b": 22, "c": 21}, "isotopically_pure_conductivity_W_per_m_K": 22, "conductivity_in_100_nm_grains_W_per_m_K": 13, "conductivity_by_axis_within_one_100_nm_grain_W_per_m_K": {"a": 13, "b": 13, "c": 12}, "frequency_below_which_heat_is_carried_in_100_nm_grains_cm-1": {"50%": 131, "90%": 324}, "percent_of_heat_by_the_lowest_three_branches_in_100_nm_grains": 68, "lattice_thermal_diffusivity_mm2_per_s": 5.5, "isochoric_heat_capacity_MJ_per_m3_K": 3.95, "heat_carriers": {"median_free_path_nm": 65, "median_speed_km_per_s": 4.1, "median_lifetime_ps": 14, "percent_of_heat_capacity_that_carries_half_the_heat": 1.0}, "frequency_below_which_heat_is_carried_cm-1": {"50%": 102, "90%": 279}, "percent_of_heat_by_frequency_cm-1": {"0 to 50": 16, "50 to 100": 33, "100 to 150": 27, "150 to 200": 6, "200 to 250": 3, "250 to 300": 7, "300 to 350": 3, "over 350": 5}, "percent_of_heat_by_branch": {"1": 23, "2": 33, "3": 24, "4": 1, "5": 1, "6": 1, "7 to 42": 17}, "modes_that_carry_the_most_heat": [{"branch": 3, "at": "q = (1/9, 0, 0)", "equivalent_wavevectors": 6, "frequency_cm-1": 59, "speed_km_per_s": 7.9, "lifetime_ps": 40, "percent_of_heat": 5.2}, {"branch": 2, "at": "q = (1/9, 0, 0)", "equivalent_wavevectors": 6, "frequency_cm-1": 31, "speed_km_per_s": 4.2, "lifetime_ps": 100, "percent_of_heat": 3.9}, {"branch": 1, "at": "q = (1/9, 0, 0)", "equivalent_wavevectors": 6, "frequency_cm-1": 28, "speed_km_per_s": 4.0, "lifetime_ps": 87, "percent_of_heat": 2.9}, {"branch": 3, "at": "q = (1/9, 0, 1/3)", "equivalent_wavevectors": 6, "frequency_cm-1": 85, "speed_km_per_s": 7.5, "lifetime_ps": 22, "percent_of_heat": 2.3}, {"branch": 3, "at": "q = (0, 1/9, 1/3)", "equivalent_wavevectors": 6, "frequency_cm-1": 80, "speed_km_per_s": 7.2, "lifetime_ps": 21, "percent_of_heat": 2.1}, {"branch": 2, "at": "q = (0, 1/9, 1/3)", "equivalent_wavevectors": 6, "frequency_cm-1": 49, "speed_km_per_s": 4.4, "lifetime_ps": 56, "percent_of_heat": 2.1}, {"branch": 3, "at": "q = (0, 0, 1/3)", "equivalent_wavevectors": 2, "frequency_cm-1": 64, "speed_km_per_s": 7.9, "lifetime_ps": 37, "percent_of_heat": 2.0}, {"branch": 3, "at": "q = (1/9, 1/9, 1/3)", "equivalent_wavevectors": 12, "frequency_cm-1": 114, "speed_km_per_s": 7.2, "lifetime_ps": 12, "percent_of_heat": 1.9}], "heat_capacity_weighted_anharmonic_linewidth_percent_of_frequency": 1.0, "cubic_forces_at_classical_thermal_displacements_percent_of_harmonic": 19, "four_phonon_percent_of_heat_carrying_phonons_scattering": 5, "tunnelling_percent_of_conductivity": 2}, "ground_state": {"method": "r²SCAN+U", "program": "dft", "energy_above_hull_meV_per_atom": 0, "magnetic_order": "antiferromagnetic"}, "notes_on_the_results": {"notes": ["The conductivity would be 6% higher without four-phonon scattering, and 1% lower in the relaxation-time approximation.", "Our own correction for the longest sound waves, which phono3py's mesh samples poorly, gives 12% of the conductivity.", "The grains' walls are taken to scatter every phonon. The conductivity in grains includes 0.45 W/(m K) of tunnelling, which was calculated again with the walls' scattering added to the modes' widths. The values by axis within one grain include tunnelling.", "By the fitted force constants, the lowest optical mode at Γ is 202 cm⁻¹, moving the atoms mostly along c, with 93% of its kinetic energy on Co (93% on Co1); and the lowest mode of the waves that double the cell, at q = (0, 0, 3/2), is 110 cm⁻¹, moving the atoms mostly perpendicular to c, with 73% of its kinetic energy on Co (50% on Co2 and 24% on Co1) and 27% on O (18% on O2). A mode can be low because its atoms are heavy, so these shares needn't show which atom is held most loosely.", "A separate calculation of its harmonic spectrum, by frozen waves, found no imaginary mode at its own wavevectors."]}, "run_times": {"this_property": ["Drawing of randomly displaced supercells: 2 s on 4 vCPUs (Intel Xeon).", "r²SCAN+U single point, 50 runs (spin-polarised): from 65 s (84 atoms, 6 k-points) to 8.0 min (140 atoms, 6 k-points) on 16 vCPUs (AMD EPYC), summing to 3.0 h.", "PBEsol+U single point, 2 runs (28 atoms, 32 k-points, spin-polarised): 11 to 13 s each on 4 vCPUs (AMD EPYC).", "PBEsol+U single point (28 atoms, 196 k-points, spin-polarised): 12 s on 16 vCPUs (AMD EPYC).", "PBEsol+U search for the lowest filling of the orbitals (28 atoms, 16 k-points, spin-polarised, light settings): 77 s on 4 vCPUs (AMD EPYC).", "PBEsol+U relaxation (28 atoms, 32 k-points, spin-polarised, 5 steps): 8 s on 16 vCPUs (AMD EPYC).", "PBEsol+U single point with band energies, 3 runs (28 atoms, 196 k-points, spin-polarised): from 15 s (bands at 32 k-points) to 30 s (bands at 41 k-points) on 16 vCPUs (AMD EPYC), summing to 65 s.", "PBEsol+U DFPT permittivity and Born charges with their ground state (28 atoms, 64 k-points, further k-points of its own for the field's response, spin-polarised): 41 s on 16 vCPUs (AMD EPYC).", "phono3py and FourPhonon, phonon Boltzmann transport with three-phonon scattering and randomly sampled four-phonon processes, after a fit of force constants to given forces (14 atoms, 729 three-phonon q-points): 6.1 min on 16 vCPUs (AMD EPYC).", "Together these used 51 vCPU-hours."]}}